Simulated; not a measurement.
{"formula": "BaYAgS3", "space_group": "Cmcm", "property": "large polarons", "method": {"name": "r²SCAN, by Fröhlich's model and Feynman's solution of it, from the band masses, the Born charges and the vibrations at Γ", "program": "dft", "known_error": "In our tests on six simple semiconductors and halides, the electrons' coupling lay within 20% of the value that follows from measurements in five (listed by Devreese, arXiv:cond-mat/0004497) and was half of it in CuCl (whose measured phonon we took from memory), and holes, edges of d or f bands and compounds of Pb, Bi or Po weren't tested."}, "notes": ["Masses are in electron masses, at the polar phonons' energy from each band edge, and α is the Fröhlich coupling. The model leaves out short-range forces, which can trap a carrier whatever its α.", "Here k is in the reciprocal vectors of the cell that is given.", "The remaining notes are on the crystal's structure and ground state.", "r²SCAN puts Cu's and Ag's filled d levels too high, so such a compound's gap is typically 0.6 to 1.1 eV too narrow, and can close."], "values": {"electron_frohlich_coupling": 2.03, "electron_polaron_binding_meV": 63, "electron_polaron_mass_m_e": 1.1, "hole_frohlich_coupling": 2.08, "hole_polaron_binding_meV": 65, "hole_polaron_mass_m_e": 1.1, "mean_longitudinal_polar_phonon_meV": 30}, "structure": {"cell": {"a": 4.131, "b": 13.728, "c": 10.35}, "sites": [["Ag", "4c", 0, 0.4682, 0.25], ["Ba", "4c", 0, 0.7462, 0.25], ["Y", "4a", 0, 0, 0], ["S", "4c", 0, 0.076, 0.25], ["S", "8f", 0, 0.3666, 0.05]], "relaxed_in": "r²SCAN", "starting_structure": "a calculated one from the Alexandria database"}, "ground_state": {"method": "r²SCAN", "program": "dft", "energy_above_hull_meV_per_atom": 0, "magnetic_order": "none"}, "notes_on_the_results": {"notes": ["ε∞ is 5.81 and ε₀ is 15.9, and 1/ε∞ − 1/ε₀, as a mean over directions, is 0.109. The longitudinal polar modes that screen most lie between 17 and 36 meV.", "Electrons, at the zone-boundary point k = (0, 1, 0): the conductivity mass is 0.71, and α uses ⟨√m⟩² = 0.75. Summed over the polar modes, α is 2.03, and with a mean phonon of 30 meV the length √(ħ/2mω) is 13.0 Å. The polaron is bound by 63.1 meV, and its mass is 1.1.", "Holes, at Γ: the conductivity mass is 0.68, and α uses ⟨√m⟩² = 0.78. Summed over the polar modes, α is 2.08, and with a mean phonon of 30 meV the length √(ħ/2mω) is 12.7 Å. The polaron is bound by 64.6 meV, and its mass is 1.1. With the band's anisotropy, the coupling is taken to add to the polaron's mass as α = 2.51 would in a round band. By direction and band, the masses run from about 0.30 to 1.4 or more, so one mass stands for them only roughly."]}, "run_times": {"this_property": ["r²SCAN DFPT Γ-point phonons, permittivity and Born charges with their ground state (12 atoms, 81 k-points, further k-points of its own for the field's response): 46 s on 16 vCPUs (AMD EPYC).", "r²SCAN single point with band energies, 2 runs (12 atoms, 48 k-points, bands at 56 k-points): 21 to 22 s each on 4 vCPUs (AMD EPYC).", "Together these used 15 vCPU-minutes."]}}